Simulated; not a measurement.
{"step": "H in a bond of the channel → H on the interface's O, in a cell of charge +1", "site": "one of the stack's own O atoms", "place": "0.2 Å into the Si₀.₇₅Ge₀.₂₅ from interface 2, strained Si₀.₇₅Ge₀.₂₅(001) under SiO₂", "stack": "SiO₂ on strained Si₀.₇₅Ge₀.₂₅(001)", "series": ["a proton that crosses the interface in a stack of SiO₂ on strained Si₀.₇₅Ge₀.₂₅(001)"], "model": "The clean cell has 208 atoms and is 10.9 × 10.9 Å in the plane. It repeats 18 Å of Si₀.₇₅Ge₀.₂₅ and 12 Å of amorphous SiO₂, with no vacuum. In the plane the Si₀.₇₅Ge₀.₂₅ has r²SCAN's lattice constant of Si (a = 5.444 Å). The alloy is ordered, but its atoms that bond to the film's anions are all Si, and so are those that bear H. Its band edges are those of a 16-atom cell of another order, which in r²SCAN lay within 0.06 eV (about 10% of the gap) of the mean of six random 64-atom ones. The film is one small, fully bonded network of about 2.2 g/cm³, which stands in for the glass. The channel's atoms with one, two and three bonds to O number 2, 5 and 2 at interface 1, and 2, 5 and 0 at interface 2. The cell has the bonds of a model of SiO₂ on Si(001). That is one of 48 networks that were annealed by switching bonds under a model of springs, with six H atoms on chosen sorts of site. The learned potential PET-MAD relaxed the lowest, and r²SCAN chose among eight for a low energy, a clean gap, a small field in the channel and a usual density. The cell was aged until 47 anneals and pushes with PET-MAD proposed nothing that r²SCAN put 0.01 eV lower. r²SCAN then relaxed its atoms and its period. A real interface has many local structures, and this is only one. The disorder of so small a cell leaves a built-in field of about 0.5 V/nm in the film, in HSE06, which shifts its levels with depth. The alloy's order has two planes of pure Si and two of half Ge in turn, which a trend with depth will follow. The three planes beside interface 2 have no Ge.", "method": "Plane-wave PAW DFT in our DFT code, with waves that fade out about a cutoff of 510 eV and end at 561, the one k-point (¼, ¼, ¼) and 0.01 eV of Gaussian smearing. A model of springs sketched routes for this step, with its possible partners and the sides from which they meet. A learned potential followed those, and proposed 3 routes. The meta-GGA r²SCAN took a single point at each one's top, and relaxed the ends of each, with all atoms free in a fixed lattice. It ran a climbing-image nudged elastic band of five inner images on 3 of them, and the one with about the lowest top is given, with a preference for the named bonds and for low ends. The screened hybrid HSE06 then relaxed that route's ends and band again. The values in the double range-separated hybrid HISS are single points on HSE06's structures. A charge's periodic images are removed by this study's own solution of Komsa and Pasquarello's model for layered dielectrics. A band edge is the bulk's in the same functional, lined up by the potential in its layer. Every functional's start, top and end were solved with a search for lower electronic states. This is one step at one site of one model, and another mechanism can be lower. The energies have no vibrations, tunnelling or temperature.", "known_errors": "Against 10 measured activation energies of H₂'s reaction with dangling bonds and of the H's loss, with zero-point terms, HSE06 was 0.35 eV off on average (16% of their size). That missed our marks, but beat predicting no change between like cases. The others' mean misses were: HISS 0.36 eV (17%), r²SCAN 0.39 eV (18%). At the Si and Ge of a channel, its barriers counted from H₂ in the gas were on average 0.33 eV too low (21%), and its energies to free an H atom 0.48 eV too high (18%). Some of the measured barriers count from H₂ dissolved in the oxide, which could move that first error by 0.1 eV (6%) either way. Those are all in Si, SiGe, SiC or SiO₂, and no other material's, passivant's or step's energy was checked. In 162 cases drawn at random, a wider search from another seed found a top over 0.1 eV lower in r²SCAN for 11, by up to 1.05 eV (65% of its barrier). In 124 cases, VASP's r²SCAN barrier on the same structures differed by 0.01 eV on average (0.9%).", "notes": ["In HSE06 the path passes a well of at least 0.60 eV, so it is more than one step, and only one of its tops was climbed.", "In r²SCAN the path passes a well of at least 0.59 eV, so it is more than one step, and only one of its tops was climbed."], "conventions": "The reaction energy is the end's less the start's. Each is this route's own local minimum, with the reactants or the products side by side, and their lowest form can lie well under it. Atoms keep their numbers in the clean stack, but for added ones and the site's own H, which follow those, and z runs across the layers. Each near atom is given in one periodic image, so a bond may cross the cell's edge. An IAO charge is an atom's charge in our DFT code's intrinsic atomic orbitals. This thin cell's gap is wider than the bulk's, so it can hold a carrier on atoms that it would leave in a thick layer.", "bonds_in_HSE06": {"broken": ["Si3–H209", "Si12–H209"], "formed": ["Si3–Si12", "O205–H209"]}, "barrier_eV": {"HSE06": 1.59, "HISS": 1.81, "r²SCAN": 1.62}, "reverse_barrier_eV": {"HSE06": 1.64, "HISS": 1.81, "r²SCAN": 1.54}, "reaction_energy_eV": {"HSE06": -0.06, "HISS": 0.0, "r²SCAN": 0.09}, "agreement_of_the_functionals": {"spread_of_the_barrier": "0.22 eV, or 14% of HSE06's barrier", "all_give_the_reaction_energy_one_sign": false}, "paths": {"HSE06": {"distance_along_it_angstrom": [0.0, 1.41, 2.83, 4.4, 6.48, 8.44, 9.93], "uncorrected_energy_eV": [0.0, 0.91, 0.3, 1.6, 0.24, -0.02, -0.09], "lengths_angstrom": {"Si3–Si12": [3.14, 2.84, 2.41, 2.38, 2.37, 2.38, 2.38], "Si3–H209": [1.65, 1.84, 2.89, 2.18, 2.33, 2.38, 2.38], "Si12–H209": [1.6, 1.53, 1.6, 1.99, 3.26, 4.04, 4.04], "O205–H209": [2.53, 2.27, 3.1, 1.42, 0.97, 1.0, 1.0]}}, "r²SCAN": {"distance_along_it_angstrom": [0.0, 1.39, 2.71, 4.25, 5.41, 6.59, 7.7], "uncorrected_energy_eV": [0.0, 0.9, 0.31, 1.63, 0.7, 0.32, 0.05], "lengths_angstrom": {"Si3–Si12": [3.16, 2.84, 2.42, 2.39, 2.39, 2.38, 2.39], "Si3–H209": [1.65, 1.83, 2.81, 2.2, 2.24, 2.35, 2.39], "Si12–H209": [1.61, 1.53, 1.61, 2.05, 2.63, 3.44, 4.05], "O205–H209": [2.54, 2.27, 3.02, 1.41, 0.98, 0.98, 1.0]}}}, "hydrogen's_vibrations_in_r²SCAN": {"moving_atoms_with_all_others_held": ["H209"], "harmonic_modes_per_cm": {"start": [573, 809, 1822], "top": ["1203i", 635, 805], "end": [755, 1220, 2930]}, "zero_point_energy_to_add_eV": {"barrier": {"H": -0.109, "D": -0.077}, "reverse_barrier": {"H": -0.215, "D": -0.152}, "reaction_energy": {"H": 0.105, "D": 0.075}}}, "rates": {"about": "Estimates as (kT/h) exp(−barrier/kT), with any zero-point term above, and with no entropy or tunnelling. They are for atoms that already lie as at that end, so the supply of a reactant isn't in them. A barrier under 0.15 eV has none, nor has a path with no top between its ends, or an end that is held or that lies over a dip. The isotope ratio is from the harmonic partition functions of the modes above. An error of 0.1 eV is a factor of 18 at 125 °C, and of 6 at 400 °C.", "forward at 125 °C": {"log10_per_second": {"HSE06": -5.8, "HISS": -8.6, "r²SCAN": -6.2}, "spread_in_decades": 2.8, "rate_over_that_with_D_for_every_moving_H": 2.6}, "forward at 400 °C": {"log10_per_second": {"HSE06": 2.1, "HISS": 0.4, "r²SCAN": 1.8}, "spread_in_decades": 1.7, "rate_over_that_with_D_for_every_moving_H": 1.8}, "reverse at 125 °C": {"log10_per_second": {"HSE06": -5.1, "HISS": -7.3, "r²SCAN": -3.9}, "spread_in_decades": 3.4, "rate_over_that_with_D_for_every_moving_H": 5.8}, "reverse at 400 °C": {"log10_per_second": {"HSE06": 2.5, "HISS": 1.2, "r²SCAN": 3.2}, "spread_in_decades": 2.0, "rate_over_that_with_D_for_every_moving_H": 2.8}}, "electrons_in_HSE06": {"gap of Si₀.₇₅Ge₀.₂₅, eV": 0.91, "start": {"iao_charges": {"H209": -0.17, "Si3": 1.3, "Si12": 0.13, "O205": -0.87}, "localised orbitals over the valence edge of Si₀.₇₅Ge₀.₂₅": [{"eV": 0.84, "spin": "both", "filling": 0.0, "largest_shares": {"Si12": 0.11, "H209": 0.06, "Si3": 0.05, "Si11": 0.04}}]}, "top": {"iao_charges": {"H209": 0.23, "Si3": 1.04, "Si12": -0.13, "O205": -0.81}, "localised orbitals over the valence edge of Si₀.₇₅Ge₀.₂₅": [{"eV": 0.96, "spin": "both", "filling": 0.0, "largest_shares": {"H209": 0.1, "Si12": 0.07, "Ge31": 0.06, "Si20": 0.06}}]}, "end": {"iao_charges": {"H209": 0.41, "Si3": 0.98, "Si12": -0.15, "O205": -0.74}}}, "ends_in_HSE06": {"start": [{"atom": "H209", "bonds_angstrom": {"Si12": 1.6, "Si3": 1.647}, "bond_angles_degrees": [150.8]}, {"atom": "Si3", "bonds_angstrom": {"O205": 1.61, "O160": 1.611, "H209": 1.647, "Si11": 2.319}, "bond_angles_degrees": [95.8, 102.2, 106.4, 115.5, 116.0, 117.0]}, {"atom": "Si12", "bonds_angstrom": {"H209": 1.6, "Si17": 2.355, "Si20": 2.372, "Si2": 2.376}, "bond_angles_degrees": [101.3, 104.1, 108.3, 108.7, 113.6, 119.4]}, {"atom": "O205", "bonds_angstrom": {"Si3": 1.61, "Si4": 1.68}, "bond_angles_degrees": [150.0]}], "end": [{"atom": "H209", "bonds_angstrom": {"O205": 0.997}}, {"atom": "Si3", "bonds_angstrom": {"O160": 1.636, "O205": 1.822, "Si11": 2.343, "Si12": 2.383}, "bond_angles_degrees": [100.7, 106.1, 107.8, 110.0, 112.8, 118.3]}, {"atom": "Si12", "bonds_angstrom": {"Si3": 2.383, "Si2": 2.385, "Si17": 2.392, "Si20": 2.395}, "bond_angles_degrees": [102.4, 104.0, 106.5, 112.4, 113.4, 116.6]}, {"atom": "O205", "bonds_angstrom": {"H209": 0.997, "Si3": 1.822, "Si4": 1.833}, "bond_angles_degrees": [111.9, 112.3, 135.8]}]}, "near_atoms_in_HSE06_angstrom": {"start": {"H209": [-1.49, -1.12, -0.49], "O205": [-0.75, 1.13, -1.4], "Si20": [0.68, -0.29, 1.78], "Si12": [-0.56, -1.89, 0.56], "Si3": [-2.09, 0.28, -1.12], "Si4": [0.39, 2.25, -0.89], "Si15": [2.02, 1.1, 0.4], "O175": [1.64, -1.92, -1.83], "Si2": [0.92, -3.06, -0.89], "O160": [-2.8, -0.41, -2.4], "Si11": [-3.52, 1.16, 0.48], "Si19": [-2.07, 2.46, 1.83], "O161": [1.03, 2.96, -2.21], "Si10": [-0.74, 3.83, 0.45], "Si17": [-2.09, -3.12, 1.87], "O167": [1.26, -0.43, -3.98], "O187": [0.33, -4.18, -1.92], "O151": [-0.88, 1.13, -4.5], "Si13": [2.17, -4.37, 0.54], "Si139": [-3.58, -1.7, -3.04], "Si130": [0.43, 0.39, -5.12], "O156": [-4.06, -2.69, -1.87], "O154": [-3.13, 3.95, -1.69], "Si26": [-0.66, -4.39, 3.23], "O199": [-3.02, 2.68, -4.0], "Si8": [-5.34, 2.02, -0.79], "Si112": [-1.97, 2.17, -5.14]}, "top, those over 0.1 Å from the start": {"H209": [0.0, 0.0, 0.0], "O205": [-0.52, 0.82, -1.04], "Si12": [-0.81, -1.79, 0.31], "Si3": [-1.99, -0.1, -0.89], "Si15": [2.12, 1.16, 0.47], "O160": [-2.71, -0.54, -2.29], "O161": [0.98, 2.87, -2.22], "O156": [-4.06, -2.79, -1.91]}, "end, those over 0.1 Å from the start": {"H209": [-0.79, 1.11, -2.56], "O205": [-0.77, 1.08, -1.56], "Si12": [-0.73, -1.71, 0.34], "Si3": [-1.98, -0.1, -0.89], "O160": [-2.72, -0.58, -2.26], "Si17": [-2.08, -3.05, 1.79], "O151": [-0.84, 1.12, -4.35], "Si139": [-3.55, -1.79, -3.0], "O156": [-4.08, -2.84, -1.91]}}, "other_routes_in_r²SCAN": ["Its top lies 0.00 eV over the given one's.", "Its top lies 0.00 eV over the given one's."], "run_times": ["r²SCAN relaxation in our DFT code (208 atoms): 37 s on 16 vCPUs (AMD EPYC).", "r²SCAN single point with a search for lower states in our DFT code, 4 runs (208 to 209 atoms): 97 to 166 s each on 16 vCPUs (AMD EPYC, AMD EPYC 9755).", "sketches of the reaction's routes from a model of springs: 4 s on 2 vCPUs (AMD EPYC).", "searches for saddles and their ends with a learned potential, and not DFT (209 atoms): 15 s on one shared H100.", "r²SCAN single point in our DFT code, 3 runs (209 atoms): 36 to 53 s each on 16 vCPUs (AMD EPYC, AMD EPYC 9755, Intel Xeon).", "r²SCAN relaxation of a reaction's end in our DFT code, 6 runs (209 atoms): 60 to 197 s each on 16 vCPUs (AMD EPYC, Intel Xeon).", "r²SCAN elastic band in our DFT code, 3 runs (209 atoms): 571 to 2,118 s each on 16 vCPUs (AMD EPYC, Intel Xeon).", "HSE06 relaxation in our DFT code (208 atoms): 221 s on 16 vCPUs (AMD EPYC).", "HSE06 single point with a search for lower states in our DFT code (208 atoms): 34 s on one H100.", "HSE06 relaxation of a reaction's end in our DFT code, 2 runs (209 atoms): 367 to 422 s each on 16 vCPUs (Intel Xeon).", "HSE06 elastic band in our DFT code (209 atoms): 2,023 s on 32 vCPUs (AMD EPYC).", "HSE06 single point with a search for lower states in our DFT code, 3 runs (209 atoms): 451 to 811 s each on 32 vCPUs (AMD EPYC, Intel Xeon).", "HISS single point with a search for lower states in our DFT code, 3 runs (209 atoms): 544 to 762 s each on 32 vCPUs (AMD EPYC, Intel Xeon).", "HISS single point with a search for lower states in our DFT code (208 atoms): 58 s on one H200.", "r²SCAN displacements of hydrogen in our DFT code, 3 runs (209 atoms): 116 to 127 s each on 16 vCPUs (AMD EPYC)."]}